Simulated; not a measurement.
{"formula": "Nb2SnC", "space_group": "P6_3/mmc", "property": "the elastic constants, and the bulk, shear and Young's moduli", "method": {"name": "small strains, starting from the crystal as relaxed in r²SCAN", "program": "our DFT code", "run_in": "r²SCAN", "as_run": ["Our DFT code strained the relaxed crystal, in r²SCAN."], "in_general": "The cell is strained slightly along each independent direction, its atoms are relaxed, and the elastic constants are read from the stresses, in the ground state's own method and magnetic order. The moduli are Hill's means for a dense polycrystal at 0 K. They say how a perfect crystal gives at first, and nothing of when it yields or breaks. Our DFT code, VASP or ABINIT gives the forces and stresses, and our own scripts fit the constants to them. Outside our DFT code they also relax the atoms, and they correct VASP's stress for its cutoff."}, "notes": ["Our DFT code strained the relaxed crystal, in r²SCAN."], "structure": {"cell": {"a": 3.265, "c": 13.789}, "sites": [["Nb", "4f", "1/3", "2/3", 0.5824], ["Sn", "2c", "1/3", "2/3", 0.25], ["C", "2a", 0, 0, 0]], "relaxed_in": "r²SCAN", "starting_structure": "a calculated one from the Materials Project"}, "values": {"bulk_modulus_in_GPa": 171, "shear_modulus_in_GPa": 84, "Young's_modulus_in_GPa": 215}, "notes_on_the_results": {"notes": ["Elastic constants in GPa (atoms relaxed under strains of about 2%, x along a and y in the plane of a and b): C₁₁ = 262, C₁₂ = 104, C₁₃ = 136, C₃₃ = 267, C₄₄ = 105.", "A polycrystal, by Hill's mean: bulk modulus 171 GPa, shear modulus 83.5 GPa, Young's modulus 215 GPa, Poisson's ratio 0.29."]}, "run_times": {"this_calculation": ["Our DFT code, r²SCAN relaxation in a fixed cell for the elastic constants, 2 runs (8 atoms, 2,205 k-points, 3 steps): 47 to 72 s each on 4 vCPUs.", "Our DFT code, r²SCAN relaxation in a fixed cell for the elastic constants, 2 runs (8 atoms, 2,205 k-points, 5 steps): 29 to 31 s each on one H100 GPU.", "Together these used 7.9 vCPU-minutes and 60 s of an H100."]}}